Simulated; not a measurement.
{"formula": "C14H14O2Se", "space_group": "P-1", "property": "band gap", "method": {"name": "HSE06, without phonons or spin–orbit coupling, but for the values that name the coupling", "program": "dft", "known_error": ""}, "notes": ["Coordinates of k are in the reciprocal axes of the conventional cell."], "structure": {"cell": {"a": 5.13, "b": 9.996, "c": 12.238, "alpha": 94.54, "beta": 93.14, "gamma": 100.96}, "sites": [["C", "2i", 0.0255, 0.2971, 0.4158], ["C", "2i", 0.0328, 0.4953, 0.7353], ["C", "2i", 0.0481, 0.9968, 0.1959], ["C", "2i", 0.0638, 0.1416, 0.8179], ["C", "2i", 0.0546, 0.7638, 0.2356], ["C", "2i", 0.0675, 0.3794, 0.7799], ["C", "2i", 0.1542, 0.6869, 0.8926], ["C", "2i", 0.1868, 0.2409, 0.4998], ["C", "2i", 0.2455, 0.5892, 0.8102], ["C", "2i", 0.2788, 0.0436, 0.264], ["C", "2i", 0.2919, 0.4547, 0.8607], ["C", "2i", 0.2891, 0.8123, 0.3032], ["C", "2i", 0.3704, 0.788, 0.9583], ["C", "2i", 0.399, 0.9509, 0.3178], ["H", "2i", 0.0423, 0.9312, 0.8472], ["H", "2i", 0.0846, 0.1389, 0.515], ["H", "2i", 0.2085, 0.3086, 0.5759], ["H", "2i", 0.2441, 0.1778, 0.8705], ["H", "2i", 0.2507, 0.45, 0.9473], ["H", "2i", 0.2973, 0.8281, 0.0336], ["H", "2i", 0.367, 0.1517, 0.2746], ["H", "2i", 0.3855, 0.2386, 0.4727], ["H", "2i", 0.3861, 0.7405, 0.3437], ["H", "2i", 0.42, 0.6398, 0.772], ["H", "2i", 0.4369, 0.8726, 0.9083], ["H", "2i", 0.4192, 0.0122, 0.6304], ["H", "2i", 0.49, 0.433, 0.8486], ["H", "2i", 0.4549, 0.2569, 0.026], ["O", "2i", 0.0813, 0.3177, 0.0947], ["O", "2i", 0.1968, 0.753, 0.6205], ["Se", "2i", 0.2209, 0.4707, 0.3707]], "relaxed_in": "r²SCAN+rVV10", "starting_structure": "a measured one from the Crystallography Open Database"}, "values": {"band_gap_eV": 3.55, "gap_type": "indirect", "valence_top_at": "zone-boundary point k = (0.5, 0, 0)", "conduction_bottom_at": "zone-boundary point k = (0, 0.5, 0)", "least_direct_gap_eV": 3.6, "least_direct_gap_at": "zone-boundary point k = (0, 0.5, 0)", "band_gap_with_spin_orbit_eV": 3.55}, "ground_state": {"method": "r²SCAN+rVV10", "program": "dft", "energy_above_hull_meV_per_atom": 218, "band_gap_eV": 2.81, "magnetic_order": "none"}, "notes_on_the_results": {"notes": ["Spin–orbit coupling doesn't change the gap in r²SCAN on this structure, and so is taken not to change HSE06's.", "The remaining notes are on the crystal's structure and ground state.", "Its volume ends 6% smaller than in the measured structure from which it began. The calculation leaves out thermal and zero-point expansion."]}, "run_times": {"this_property": ["HSE06 single point with band energies (62 atoms, 20 k-points, bands at 7 k-points): 38 s on 32 vCPUs (Intel Xeon).", "r²SCAN single point, 2 runs (62 atoms): 8 s (16 k-points) and 43 s (72 k-points) on 16 vCPUs (Intel Xeon).", "r²SCAN single point with band energies, 2 runs (62 atoms, 16 k-points): 24 s (bands at 22 k-points) and 73 s (bands at 82 k-points) on 16 vCPUs (Intel Xeon).", "r²SCAN+SOC single point with band energies (62 atoms, 16 k-points, with a search for the band edges over many further k-points): 27 s on 16 vCPUs (Intel Xeon).", "Together these used 67 vCPU-minutes.", "Of these, the runs added for a study of the band edges with spin–orbit coupling (methods run: r²SCAN, r²SCAN+SOC) used 47 vCPU-minutes.", "A calculation may also rest on runs that weren't added for it."]}}